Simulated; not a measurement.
{"series": "Ir(CH2CHCHCH2)* → Ir* + CH2CHCHCH2*, on the clean faces of conductors", "what_changes": "the face", "about": "These values are gathered from the members' own records, and the series may have further members that aren't given here. A pair of members is compared in the methods that have both. The methods disagree on it if two put it in opposite orders, each by more than any stated margin, and it's otherwise too close to tell if one is within that margin. Signs are counted likewise. A percentage is null where the mean size is within the margin. Agreement between methods doesn't show that they're right.", "quantities": [{"quantity": "the reaction's energy, in eV", "methods_and_checks": ["Plane-wave PAW DFT. rev-vdW-DF2 made the structures and vibrations, from starts that learned potentials proposed, and r²SCAN+rVV10, optB88-vdW and RPBE are single points on those structures. optB88-vdW is close kin to rev-vdW-DF2, so their agreement shows little, and RPBE has no dispersion, so it binds large fragments too weakly. A star marks what is adsorbed. Each fragment is alone in its cell on a clean face, where a film that grows is crowded and rough. Energies are electronic, with no zero-point energy unless they say so. Against 9 binding energies of H, O and small molecules on Ru, Rh and Ir, derived from measurements, the mean absolute error was 0.33 eV (29% of the mean size) in rev-vdW-DF2, 0.49 (43%) in r²SCAN+rVV10, 0.33 (29%) in optB88-vdW and 0.29 (25%) in RPBE. In rev-vdW-DF2, all of them were too strong. RPBE's error is mostly that of NH₃ and two alkanes, which it binds too weakly or not at all. In rev-vdW-DF2, 7 differences between them of over 0.2 eV (0.61 on average) were 25% off, and 100% had the right sign. So rev-vdW-DF2 missed our pass mark (0.2 eV and 25%, with differences under 50% off and 85% right in sign). Trends between faces are barely tested. No measured case had a halogen, a precursor or a large ligand, or was on Mo or a compound. In all 26 whole reactions that were checked against tabulated enthalpies (of metal halides, carbonyls and RuO₄), all four methods put the way from the gaseous precursor to the film too far uphill, by a mean 1.6 to 1.9 eV a molecule (47% to 57% of the mean size). Their spread doesn't show this error, and how it's shared among the steps is unknown."], "members": [{"member": "Ir(100)", "rev-vdW-DF2": -0.03, "r²SCAN+rVV10": -0.01, "optB88-vdW": -0.07, "RPBE": 0.1}, {"member": "Ir(111)", "rev-vdW-DF2": 0.42, "r²SCAN+rVV10": 0.41, "optB88-vdW": 0.46, "RPBE": 1.02}, {"member": "Ir(211)", "rev-vdW-DF2": -0.05, "r²SCAN+rVV10": -0.02, "optB88-vdW": -0.06, "RPBE": -0.04}], "agreement": {"margin": 0.05, "all methods but RPBE": {"on_each_member's_sign": {"agree": 1, "disagree": 0, "too_close_to_tell": 2}, "on_each_pair's_order": {"agree": 2, "disagree": 0, "too_close_to_tell": 1}}, "all methods": {"on_each_member's_sign": {"agree": 1, "disagree": 1, "too_close_to_tell": 1}, "on_each_pair's_order": {"agree": 2, "disagree": 0, "too_close_to_tell": 1}}, "r²SCAN+rVV10 against rev-vdW-DF2": {"on_each_member's_sign": {"agree": 1, "disagree": 0, "too_close_to_tell": 2}, "on_each_pair's_order": {"agree": 2, "disagree": 0, "too_close_to_tell": 1}, "mean_difference": 0.0133, "mean_absolute_difference_as_percent_of_the_mean_size": 12.0, "mean_absolute_difference_in_changes_between_members_as_percent_of_their_mean_size": 8.5}, "optB88-vdW against rev-vdW-DF2": {"on_each_member's_sign": {"agree": 1, "disagree": 0, "too_close_to_tell": 2}, "on_each_pair's_order": {"agree": 2, "disagree": 0, "too_close_to_tell": 1}, "mean_difference": -0.00333, "mean_absolute_difference_as_percent_of_the_mean_size": 18.0, "mean_absolute_difference_in_changes_between_members_as_percent_of_their_mean_size": 17.0}, "RPBE against rev-vdW-DF2": {"on_each_member's_sign": {"agree": 1, "disagree": 0, "too_close_to_tell": 2}, "on_each_pair's_order": {"agree": 2, "disagree": 0, "too_close_to_tell": 1}, "mean_difference": 0.247, "mean_absolute_difference_as_percent_of_the_mean_size": 148.0, "mean_absolute_difference_in_changes_between_members_as_percent_of_their_mean_size": 125.5}}}, {"quantity": "the barrier, as the rise from the reactants to the highest of them, the top and the products, in eV", "methods_and_checks": ["Plane-wave PAW DFT. rev-vdW-DF2 made the structures and vibrations, from starts that learned potentials proposed, and r²SCAN+rVV10, optB88-vdW and RPBE are single points on those structures. optB88-vdW is close kin to rev-vdW-DF2, so their agreement shows little, and RPBE has no dispersion, so it binds large fragments too weakly. A star marks what is adsorbed. Each fragment is alone in its cell on a clean face, where a film that grows is crowded and rough. Energies are electronic, with no zero-point energy unless they say so. Against 15 barriers of small molecules on Ru, Rh, Ir and NiAl, derived from measurements (three are those of functionals that match molecular beams, one of them RPBE), the mean absolute error was 0.41 eV (46% of the mean size) in rev-vdW-DF2, 0.50 (55%) in r²SCAN+rVV10, 0.35 (39%) in optB88-vdW and 0.16 (18%) in RPBE. On average rev-vdW-DF2 put the 7 from the gas 0.56 eV (77%) too low, the 5 splittings on the surface 0.29 eV (31%) too low and the 3 recombinations 0.28 eV (22%) too high. In rev-vdW-DF2, 29 differences between them of over 0.2 eV (0.87 on average) were 58% off, and 86% had the right sign. So rev-vdW-DF2 missed our pass mark (0.2 eV and 25%, with differences under 50% off and 85% right in sign). RPBE met it. Trends between faces are barely tested. No measured case had a halogen, a precursor or a large ligand, or was on Mo or a silicide. In all 26 whole reactions that were checked against tabulated enthalpies (of metal halides, carbonyls and RuO₄), all four methods put the way from the gaseous precursor to the film too far uphill, by a mean 1.6 to 1.9 eV a molecule (47% to 57% of the mean size). Their spread doesn't show this error, and how it's shared among the steps is unknown."], "members": [{"member": "Ir(100)", "rev-vdW-DF2": 0.95, "r²SCAN+rVV10": 1.03, "optB88-vdW": 0.98, "RPBE": 1.19}, {"member": "Ir(111)", "rev-vdW-DF2": 1.05, "r²SCAN+rVV10": 1.03, "optB88-vdW": 1.1, "RPBE": 1.67}, {"member": "Ir(211)", "note": "The saddle's mode hardly changes the reacting Ir–C distance, so it's mainly another motion, such as a turn, a slide or an approach to the slab. ", "rev-vdW-DF2": 0.88, "r²SCAN+rVV10": 0.95, "optB88-vdW": 0.87, "RPBE": 1.03}], "agreement": {"margin": 0.05, "all methods but RPBE": {"on_each_member's_sign": {"agree": 3, "disagree": 0}, "on_each_pair's_order": {"agree": 2, "disagree": 0, "too_close_to_tell": 1}}, "all methods": {"on_each_member's_sign": {"agree": 3, "disagree": 0}, "on_each_pair's_order": {"agree": 2, "disagree": 0, "too_close_to_tell": 1}}, "r²SCAN+rVV10 against rev-vdW-DF2": {"on_each_member's_sign": {"agree": 3, "disagree": 0}, "on_each_pair's_order": {"agree": 2, "disagree": 0, "too_close_to_tell": 1}, "mean_difference": 0.0433, "mean_absolute_difference_as_percent_of_the_mean_size": 5.9, "mean_absolute_difference_in_changes_between_members_as_percent_of_their_mean_size": 58.8}, "optB88-vdW against rev-vdW-DF2": {"on_each_member's_sign": {"agree": 3, "disagree": 0}, "on_each_pair's_order": {"agree": 3, "disagree": 0}, "mean_difference": 0.0233, "mean_absolute_difference_as_percent_of_the_mean_size": 3.1, "mean_absolute_difference_in_changes_between_members_as_percent_of_their_mean_size": 35.3}, "RPBE against rev-vdW-DF2": {"on_each_member's_sign": {"agree": 3, "disagree": 0}, "on_each_pair's_order": {"agree": 3, "disagree": 0}, "mean_difference": 0.337, "mean_absolute_difference_as_percent_of_the_mean_size": 35.1, "mean_absolute_difference_in_changes_between_members_as_percent_of_their_mean_size": 276.5}}}]}